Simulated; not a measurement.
{"formula": "FePt3Zn", "space_group": "C2/c", "property": "relaxed structure and formation energy", "method": {"name": "r²SCAN", "program": "our DFT code", "known_error": "On magnetic metals in our tests, it missed measured formation enthalpies by 0.08 eV per atom and volumes by 2% on average. Its competing phases and elements may have used any of our builds. Put on one zero, their energies agreed within 0.13 meV per atom in nine of ten, but about one magnetic run in fifty ended in another state."}, "notes": ["A learned potential took the relaxation's first steps, and DFT finished it. No distortion of lower symmetry was looked for, except any that an order of spins or orbitals brings, so the crystal may be unstable against one.", "The values with spin–orbit coupling rest on a further run, with no atom moved and the spins started along c. All the others leave it out. In our tests on six compounds, our DFT code and VASP differed by 0.01 eV per atom on average in the coupling's effect on the formation energy.", "The hull is built from a list of measured and predicted phases of these elements, in the same method. Most of those were relaxed by a learned potential and then loosely by DFT, which in a few left the potential's cell as it was.", "In our tests the cohesive energies of 22 transition metals missed by 0.4 eV per atom on average, and a compound carries its elements' errors in proportion.", "The states at the Fermi level are averaged over about 0.1 eV.", "A label such as Pt1 counts that element's sites, in the structure's order.", "The formation energy is relative to ferromagnetic bcc Fe, fcc Pt and hcp Zn.", "Our list of phases has no other structure of this formula, so none was compared.", "r²SCAN puts the magnetic metals Cr, Fe and Co too low in energy beside many of their compounds, so one that has been made can seem unstable, most of all where that element is among its competing phases. In our tests, the formation energies of CoSb, Co₂P, Zr₂Co, HfCo₂, FeGe, FeSi and Cr₃Si lay about 0.1 to 0.2 eV per atom above measured ones, but those of Pt's alloys with Cr or Fe (CrPt₃, FePt, FePt₃ and Fe₃Pt) lay about as far below.", "r²SCAN can give a metal moments that are too large, or that the real one lacks, and can choose the wrong order."], "structure": {"cell": {"a": 4.529, "b": 14.481, "c": 4.532, "beta": 103.88}, "sites": [["Fe", "4e", 0, 0.1469, 0.25], ["Pt", "4e", 0, 0.5599, 0.25], ["Pt", "4e", 0, 0.7504, 0.25], ["Pt", "4e", 0, 0.9425, 0.25], ["Zn", "4e", 0, 0.3495, 0.25]], "relaxed_in": "r²SCAN", "before_relaxation": {"source": "a calculated one from the Alexandria database", "space_group": "C2/c", "cell": {"a": 4.634, "b": 14.26, "c": 4.632, "beta": 105.5}, "sites": [["Fe", "4e", 0, 0.1457, 0.25], ["Pt", "4e", 0, 0.559, 0.25], ["Pt", "4e", 0, 0.7513, 0.25], ["Pt", "4e", 0, 0.9452, 0.25], ["Zn", "4e", 0, 0.3492, 0.25]]}}, "values": {"formation_energy_eV_per_atom": -0.388, "energy_above_hull_meV_per_atom": 52, "cohesive_energy_eV_per_atom": 5.02, "band_gap_eV": 0.0, "states_at_fermi_level_per_eV_per_atom": 0.46, "unenhanced_sommerfeld_coefficient_mJ_per_K2_per_mol_of_atoms": 1.08, "density_g_per_cm3": 16.26, "volume_Å3_per_atom": 14.43, "magnetic_order": "ferromagnetic", "kind_of_order_is_decided_in_this_method": true, "net_moment_μB_per_formula_unit": 3.94, "formation_energy_with_spin_orbit_eV_per_atom": -0.362, "band_gap_with_spin_orbit_eV": 0.0, "states_at_fermi_level_with_spin_orbit_per_eV_per_atom": 0.51, "dimensions_of_bonding": 3, "is_polar": false, "nearest_neighbours_Å": {"Fe–Pt": 2.59, "Pt–Zn": 2.62}, "neighbours": {"Fe": "9 Pt at 2.59 to 2.96 Å and 3 Zn (2 at 2.79 and 1 at 2.93 Å) [cuboctahedron]", "Pt1": "2 Fe at 2.59 Å, 3 Zn (2 at 2.62 and 1 at 3.05 Å) and 7 Pt at 2.76 to 2.85 Å [cuboctahedron]", "Pt2": "4 Zn (2 at 2.68 and 2 at 2.69 Å), 4 Fe (2 at 2.71 and 2 at 2.72 Å) and 4 Pt (1 at 2.76, 1 at 2.78 and 2 at 2.79 Å) [cuboctahedron]", "Pt3": "3 Fe (2 at 2.61 and 1 at 2.96 Å), 2 Zn at 2.63 Å and 7 Pt at 2.78 to 2.83 Å [cuboctahedron]", "Zn": "9 Pt (8 at 2.62 to 2.69 and 1 at 3.05 Å) and 3 Fe (2 at 2.79 and 1 at 2.93 Å) [cuboctahedron]"}, "lowest_mixture_of_other_formulas": [{"formula": "FePt3", "space_group": "Pm-3m", "share_of_atoms": 0.4, "formation_energy_eV_per_atom": -0.297, "structure_is_from": "the Materials Project"}, {"formula": "PtZn", "space_group": "P4/mmm", "share_of_atoms": 0.4, "formation_energy_eV_per_atom": -0.632, "structure_is_from": "the Materials Project"}, {"formula": "FePt", "space_group": "P4/mmm", "share_of_atoms": 0.2, "formation_energy_eV_per_atom": -0.341, "structure_is_from": "the Materials Project"}], "energy_above_that_mixture_meV_per_atom": 52}, "run_times": {"relaxation_and_ground_state": ["The learned potential PET-OMat, first guess at the structure, which DFT may not use (10 atoms): 8 s on 4 vCPUs (AMD EPYC).", "Our DFT code, r²SCAN single point, 2 runs (10 atoms): 16 s (75 k-points, spin-polarised) and 22 s (336 k-points, light settings) on 4 vCPUs (AMD EPYC).", "Our DFT code, r²SCAN single point, 14 runs (spin-polarised): from 14 s (10 atoms, 336 k-points, light settings) to 1.7 min (40 atoms, 96 k-points, light settings) on 16 vCPUs (AMD EPYC), summing to 7.1 min.", "Our DFT code, r²SCAN relaxation, 3 runs (spin-polarised): from 28 s (10 atoms, 280 k-points, 6 steps) to 68 s (20 atoms, 308 k-points, 5 steps) on 16 vCPUs (AMD EPYC), summing to 2.2 min.", "Our DFT code, r²SCAN single point with band energies (10 atoms, 675 k-points, bands at 481 k-points, spin-polarised): 40 s on 16 vCPUs (AMD EPYC).", "Our DFT code, r²SCAN single point with density of states (10 atoms, 160 k-points, 1,280-point k-mesh for the density of states, spin-polarised): 22 s on 16 vCPUs (AMD EPYC).", "Our DFT code, r²SCAN+SOC single point with density of states (10 atoms, 160 k-points, 1,280-point k-mesh for the density of states): 71 s on 16 vCPUs (AMD EPYC).", "Together these used 3.1 vCPU-hours."]}}